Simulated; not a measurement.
{"formula": "C22H28N2O6", "space_group": "P-1", "property": "relaxed structure and formation energy", "method": {"name": "r²SCAN+rVV10", "program": "dft", "known_error": "On molecular and organic crystals with hydrogen in our tests, none with a Hubbard U, it put 14 formation energies 0.1 eV per atom below their measured enthalpies, and made volumes 5% too small, on average. Its competing phases and elements may have used any of our builds. Put on one zero, their energies agreed within 0.13 meV per atom in nine of ten, but about one magnetic run in fifty ended in another state."}, "notes": ["The hull is built from a list of measured and predicted phases of these elements, in the same method. Most of those were relaxed by a learned potential and then loosely by DFT, which in a few left the potential's cell as it was.", "The formation energy leaves out zero-point energy, which matters with so much hydrogen, and in our tests those of compounds rich in N–H bonds lay 0.06 to 0.19 eV per atom below their measured enthalpies.", "The cohesive energy is relative to free atoms, and not to free molecules.", "An organic compound can lie far above the hull and still keep, since its bonds change only over high barriers.", "The groups are judged by their atoms' distances, and leave out bonds to metals.", "A label such as C1 counts that element's sites, in the structure's order.", "The formation energy is relative to graphite, H₂ molecules, O₂ molecules and N₂ molecules.", "Our list of phases has no other structure of this formula, so none was compared.", "In a crystal of molecules, the gap in r²SCAN+rVV10 was typically 35 to 45% narrower than by G₀W₀ in our tests."], "structure": {"cell": {"a": 5.406, "b": 8.91, "c": 10.797, "alpha": 97.07, "beta": 99.69, "gamma": 99.98}, "sites": [["C", "2i", 0.0188, 0.2535, 0.1837], ["C", "2i", 0.0116, 0.5629, 0.2546], ["C", "2i", 0.1234, 0.7047, 0.7272], ["C", "2i", 0.126, 0.5493, 0.6899], ["C", "2i", 0.1519, 0.5185, 0.1643], ["C", "2i", 0.1598, 0.3641, 0.1281], ["C", "2i", 0.27, 0.9697, 0.3444], ["C", "2i", 0.2755, 0.3613, 0.5627], ["C", "2i", 0.3199, 0.322, 0.0329], ["C", "2i", 0.3695, 0.9985, 0.4705], ["C", "2i", 0.4018, 0.9341, 0.2373], ["H", "2i", -0.0111, 0.316, 0.7187], ["H", "2i", -0.0205, 0.8678, 0.8412], ["H", "2i", 0.0398, 0.1324, 0.9345], ["H", "2i", 0.0692, 0.9736, 0.3153], ["H", "2i", 0.083, 0.293, 0.525], ["H", "2i", 0.2317, 0.7915, 0.6845], ["H", "2i", 0.2432, 1.0239, 0.5349], ["H", "2i", 0.2828, 0.083, 0.0302], ["H", "2i", 0.2557, 0.6072, 0.1212], ["H", "2i", 0.3199, 0.138, 0.8886], ["H", "2i", 0.305, 0.3945, 0.9586], ["H", "2i", 0.3663, 0.3131, 0.6427], ["H", "2i", 0.3884, 0.3607, 0.4883], ["H", "2i", 0.522, 0.3382, 0.0777], ["O", "2i", 0.275, 0.9294, 0.1252], ["O", "2i", 0.2651, 0.5191, 0.6004], ["O", "2i", 0.3743, 0.0908, 0.743], ["N", "2i", 0.2376, 0.1595, 0.9694]], "relaxed_in": "r²SCAN+rVV10", "before_relaxation": {"source": "a measured one from the Crystallography Open Database", "space_group": "P-1", "cell": {"a": 5.599, "b": 9.366, "c": 10.858, "alpha": 97.42, "beta": 98.04, "gamma": 98.12}, "sites": [["C", "2i", 0.001, 0.2579, 0.1786], ["C", "2i", 0.003, 0.5518, 0.2453], ["C", "2i", 0.121, 0.6876, 0.7173], ["C", "2i", 0.133, 0.5462, 0.69], ["C", "2i", 0.152, 0.5085, 0.1693], ["C", "2i", 0.153, 0.3564, 0.1266], ["C", "2i", 0.273, 0.9696, 0.3507], ["C", "2i", 0.286, 0.3561, 0.565], ["C", "2i", 0.308, 0.3123, 0.0331], ["C", "2i", 0.368, 0.9967, 0.4709], ["C", "2i", 0.389, 0.9358, 0.235], ["H", "2i", 0.0133, 0.3477, 0.7426], ["H", "2i", 0.0217, 0.8434, 0.8517], ["H", "2i", 0.0475, 0.1249, 0.9326], ["H", "2i", 0.1016, 0.9719, 0.3331], ["H", "2i", 0.1251, 0.3082, 0.5281], ["H", "2i", 0.1934, 0.7553, 0.6697], ["H", "2i", 0.2293, 0.9969, 0.5306], ["H", "2i", 0.2489, 0.0684, 0.0305], ["H", "2i", 0.2629, 0.5801, 0.1421], ["H", "2i", 0.2755, 0.1228, 0.895], ["H", "2i", 0.2966, 0.3731, 0.9697], ["H", "2i", 0.3483, 0.3098, 0.6308], ["H", "2i", 0.3881, 0.3506, 0.5003], ["H", "2i", 0.4723, 0.3248, 0.0742], ["O", "2i", 0.2682, 0.9351, 0.1301], ["O", "2i", 0.281, 0.5125, 0.6104], ["O", "2i", 0.3932, 0.0885, 0.7494], ["N", "2i", 0.231, 0.1543, 0.9714]]}}, "values": {"formation_energy_eV_per_atom": -0.266, "energy_above_hull_meV_per_atom": 173, "cohesive_energy_eV_per_atom": 4.78, "band_gap_eV": 2.27, "gap_is_direct": false, "least_direct_gap_eV": 2.35, "density_g_per_cm3": 1.39, "volume_Å3_per_atom": 8.6, "magnetic_order": "none", "covalent_groups_of_non_metals_per_formula_unit": {"C8H12NO": 2, "C6H4O4": 1}, "dimensions_of_bonding": 0, "is_polar": false, "nearest_neighbours_Å": {"H–N": 1.03, "C–H": 1.08, "C–O": 1.26, "C–C": 1.35}, "neighbours": {"C1, C2, C3, C5, C7 and C10": "1 H at 1.08 to 1.09 Å and 2 C at 1.35 to 1.49 Å (C–C–C 120 to 128°)", "C4": "1 O at 1.35 Å and 2 C at 1.40 Å", "C6": "3 C (1 at 1.39, 1 at 1.40 and 1 at 1.50 Å)", "C8": "3 H at 1.09 Å and 1 O at 1.43 Å", "C9": "2 H at 1.09 Å (108° apart), 1 N at 1.48 Å and 1 C at 1.50 Å (N–C–C 113°)", "C11": "2 O at 1.26 and 1.28 Å (122° apart) and 1 C at 1.49 Å", "H1, H2, H4, H5, H6, H7, H9, H11, H12, H13 and H14": "1 C at 1.08 to 1.09 Å", "H3 and H10": "1 N at 1.05 to 1.06 Å, facing 1 O at 1.66 to 1.68 Å (N–H···O 166 to 174°)", "H8": "1 N at 1.03 Å, facing 1 O at 1.81 Å (N–H···O 165°)", "O1 and O3": "1 C at 1.26 to 1.28 Å", "O2": "2 C at 1.35 and 1.43 Å (117° apart)", "N": "3 H (1 at 1.03, 1 at 1.05 and 1 at 1.06 Å) and 1 C at 1.48 Å"}, "lowest_mixture_of_other_formulas": [{"formula": "C", "share_of_atoms": 0.336}, {"formula": "NH3·H2O", "space_group": "Pbca", "share_of_atoms": 0.241, "formation_energy_eV_per_atom": -0.675}, {"formula": "CH4", "space_group": "I-43m", "share_of_atoms": 0.215, "formation_energy_eV_per_atom": -0.258, "structure_is_from": "the Materials Project"}, {"formula": "H2O", "space_group": "R-3", "share_of_atoms": 0.207, "formation_energy_eV_per_atom": -1.067, "structure_is_from": "the Materials Project"}], "energy_above_that_mixture_meV_per_atom": 173}, "measured": ["Measured at 296 K: a = 5.599 Å, b = 9.366 Å, c = 10.858 Å, α = 97.42°, β = 98.04° and γ = 98.12° (Journal of the American Chemical Society, 1999; COD 4116621). The relaxed volume is 9.6% smaller. In the measured cell, the relaxed fractional coordinates put every atom but H within 0.18 Å of its measured place, and every H within 0.38 Å. A measured place of H is often rough, above all where it was found with X-rays, which hardly see H and put it too near the atom that it is bonded to. One C atom's nearest C in the measured crystal lies at 1.32 Å, and in the relaxed one those two lie 1.35 Å apart. One C atom's nearest O in the measured crystal lies at 1.32 Å, and in the relaxed one those two lie 1.35 Å apart. Either the calculation or the measurement may be at fault, since published coordinates are often much less sure than the cell."], "notes_on_the_results": {"notes": ["DFT reaches this structure both by itself and after a learned potential has taken the relaxation's first steps. No distortion of lower symmetry was looked for, except any that an order of spins or orbitals brings, so the crystal may be unstable against one.", "Its volume ends 10% smaller than in the measured structure from which it began. The calculation leaves out thermal and zero-point expansion.", "The strongest bonds, judged by their lengths, form separate C₈H₁₂ON and C₆H₄O₄ groups, and the shortest contact between those is H–O at 1.66 Å. Between atoms other than H it is O–N at 2.70 Å.", "No moments survive from a start with parallel spins.", "The band gap is indirect, from the zone-boundary point k = (0, 0.5, 0) to the zone-boundary point k = (0.5, −0.5, 0). The least direct gap lies at the zone-boundary point k = (0, 0.5, 0). Here k is in the reciprocal axes of the conventional cell."]}, "run_times": {"relaxation_and_ground_state": ["The learned potential PET-MAD, first guess at the structure, which DFT may not use (58 atoms): 32 s on 4 vCPUs (Intel Xeon).", "r²SCAN+rVV10 single point, 2 runs (58 atoms, spin-polarised): 11 s (20 k-points) and 12 s (16 k-points) on 16 vCPUs (AMD EPYC).", "r²SCAN+rVV10 relaxation, 5 runs (58 atoms): from 8 s (20 k-points, 2 steps) to 25 s (16 k-points, 14 steps) on 16 vCPUs (AMD EPYC), summing to 83 s.", "r²SCAN+rVV10 single point with band energies, 2 runs (58 atoms, 20 k-points): 14 s (bands at 59 k-points) and 21 s (bands at 110 k-points) on 16 vCPUs (AMD EPYC).", "Together these used 40 vCPU-minutes."]}}